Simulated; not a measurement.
{"series": "Guests making the same hops into vacancies of amorphous TiN, in which only the guest changes", "guest": "Zn", "host": "amorphous TiN", "what": "One Zn atom on a site of Ti, hopping into a vacancy of that site's element beside it. A real glass needn't diffuse by vacancies, which can close up, above all when it's warm.", "method": "Plane-wave PAW DFT in our DFT code, in neutral cells at the host's own lattice, with a Gaussian smearing of 0.1 eV and no vibrational terms. r²SCAN relaxed the atoms to about 0.025 eV/Å, and ran climbing-image elastic bands to 0.06, at the one k-point (¼, ¼, ¼) and without the program's default test that a top has only one unstable direction. Its energies are single points with a search for lower electronic states, on a shifted 2×2×2 mesh, with a smooth cutoff centred on 510 eV, and are extrapolated to no smearing. PBEsol and RPBE have the same structures, scaled to the host's volume in that functional, with no relaxation or search of their own, so a very low barrier can come out negative. They start from r²SCAN's state, or for a foreign guest from V to Ni afresh, with a moment on it.", "search": "The learned potential PET-MAD-S 1.6 tried 16 random vacancies, each with up to three of its nearest like atoms. 15 stayed open at both ends of a hop with a barrier, and each took its easiest such hop. r²SCAN ran 8 of them for the host's own atom, and these are among those that it confirmed. So they aren't a fair sample of all its sites, and probably favour that atom over a guest. A guest starts from that atom's band. The potential also relaxed three bowed paths for it, and r²SCAN ran the lowest that went another way, if that was about as low. Other neighbours' hops, and the vacancy's way back round the guest, weren't tried.", "definitions": "The substitution energy is that of exchanging a host atom for the guest, with both elements as reservoirs. It and the binding count from any lower state to which the host relaxed once its atom was put back (host_settled_by_eV). A vacancy's formation energy is against its own element too. The binding is positive where the guest makes the vacancy cheaper to form. The barrier is the path's top over its start. The activation over the host's own atom is the guest's barrier, less that atom's on the same hop and less the binding. An element's reference is its crystal, relaxed in each functional: hexagonal close-packed Zn; hexagonal close-packed Ti. A rate is (kT/h) exp(−barrier/kT), with that prefactor assumed, for a guest that is already at the start. It ignores the hop back, and so is no rate of diffusion. Neighbours lie within 0.45 Å of the sum of the two covalent radii. Charges and volumes are Bader's, and are null where the program warned of unstable basins at or beside the guest, and for Be, whose charges proved erratic. Moments are Hirshfeld's, and in a host that is otherwise no magnet a small one on the cell alone may be an artefact. atoms_near lists those within 3.6 Å of the guest, by their x, y and z from it in Å. band is at the one k-point, and gives each image's distance of the guest from its start in Å, and its energy in eV. Of the other bands, an unfinished one was usually stopped as too high, so its top is no saddle, and one to no well ends under 0.05 eV below its top. band's_warnings are the program's own codes. estimated_change_at_a_relaxed_volume_eV comes from the pressures and the bulk modulus, and isn't included in any value.", "lab_check": "This sort of host hasn't been checked. In metallic glasses, changes between guests in the main method's mean activation over the host's own atom missed those in measured activation energies of diffusion by 105% of their size.", "known_errors": "Sites differ, and one guest's barriers in one host scatter by a median 60% of their mean. A missed path leaves a barrier too high. Twice as many bowed paths from another seed moved 48 barriers by a mean of 0.000 eV (0.0% of their mean size). Going from the one k-point to the mesh moved 1309 barriers of voids and vacancies by a mean of 0.05 eV (5% of their mean size), and a 3×3×3 mesh then moved 16 voids' barriers by a mean of 0.02 eV (1% of their mean size). VASP's r²SCAN, on the same structures, differed from 23 barriers by a mean of 0.005 eV (0.5% of their mean size). The test of a top's order left 13 voids' barriers unchanged, 12 of them in metallic glasses. Three more, in trial cells of nitrides, gave no comparison, as the repeat found a lower start. No larger cell was tried.", "the_host": {"cells": "2 periodic cells with no surface, chosen from four or five for a low energy and no strong Bragg peak, though so small a cell can be partly ordered or demixed. Learned potentials quenched them from the melt (PET-MAD-S 1.6 at about 700 and 2000 K/ps), with springs to keep hot anions from pairing. The learned PET-MAD-S 1.6 annealed each briefly and kept whichever of 340 or more local disturbances, swaps of unlike atoms among them, lowered it, and r²SCAN relaxed it to about zero stress. Such a glass can still settle further, and a deposited film can be more porous, less pure or crystalline.", "atoms_in_a_cell": {"N": 60, "Ti": 60}, "in_r²SCAN_without_spin": {"density_g_cm3": 4.77, "one_cell's_rough_bulk_modulus_GPa": 200, "states_at_the_Fermi_level_per_eV_and_atom": 0.4, "mean_Bader_charges_e": {"N": -1.73, "Ti": 1.73}}}, "over_the_hops": {"on_Ti_sites": {"substitution_energy_eV": {"count": 4, "mean": {"r²SCAN": 3.09, "PBEsol": 3.27, "RPBE": 2.96}, "r²SCAN's_range": [2.83, 3.24], "r²SCAN's_standard_error": 0.1, "methods'_agreement_beyond_0.05_eV": {"on_each_member's_sign": {"agree": 4, "disagree": 0}, "on_each_pair's_order": {"agree": 5, "disagree": 0, "too_close_to_tell": 1}}}, "binding_to_the_vacancy_eV": {"count": 2, "mean": {"r²SCAN": -0.17, "PBEsol": -0.17, "RPBE": -0.14}, "r²SCAN's_range": [-0.38, 0.03], "r²SCAN's_standard_error": 0.2, "methods'_agreement_beyond_0.05_eV": {"on_each_member's_sign": {"agree": 1, "disagree": 0, "too_close_to_tell": 1}, "on_each_pair's_order": {"agree": 1, "disagree": 0}}}, "barrier_eV": {"count": 2, "mean": {"r²SCAN": 0.2, "PBEsol": 0.26, "RPBE": 0.16}, "r²SCAN's_range": [0.11, 0.3], "r²SCAN's_standard_error": 0.09, "methods'_agreement_beyond_0.05_eV": {"on_each_member's_sign": {"agree": 2, "disagree": 0}, "on_each_pair's_order": {"agree": 1, "disagree": 0}}}, "activation_over_the_host's_own_atom_eV": {"count": 2, "mean": {"r²SCAN": -1.3, "PBEsol": -1.3, "RPBE": -1.19}, "r²SCAN's_range": [-1.53, -1.08], "r²SCAN's_standard_error": 0.22, "methods'_agreement_beyond_0.05_eV": {"on_each_member's_sign": {"agree": 2, "disagree": 0}, "on_each_pair's_order": {"agree": 1, "disagree": 0}}}}}, "hops": [{"hop": 1, "cell": 1, "between_sites_of": "Ti", "no_barrier": "The guest hardly rests at its start, as its path rises by under 0.05 eV, on the band or in the single points.", "no_binding": "The pair falls from its start with hardly any barrier, so that is no resting place.", "substitution_energy_eV": {"r²SCAN": 3.07, "PBEsol": 3.24, "RPBE": 2.96}, "barrier_of_the_host's_own_atom_eV": {"r²SCAN": 0.94, "PBEsol": 0.95, "RPBE": 0.81}, "in_r²SCAN": {"with_no_vacancy": {"distance_from_the_site_Å": 0.3, "neighbours": {"N": {"count": 4, "shortest_Å": 2.0, "mean_Å": 2.12}, "Ti": {"count": 7, "shortest_Å": 2.67, "mean_Å": 2.9}}, "charge_e": 1.07, "volume_Å³": 10.1, "moment_μB": 0.0}, "at_the_start": {"neighbours": {"N": {"count": 4, "shortest_Å": 1.96, "mean_Å": 2.09}, "Ti": {"count": 6, "shortest_Å": 2.61, "mean_Å": 3.01}}, "charge_e": 1.13, "volume_Å³": 10.4, "moment_μB": 0.0}}}, {"hop": 2, "cell": 1, "between_sites_of": "Ti", "no_barrier": "From both sites the guest relaxed to within 1 Å of one place, so it makes no hop between them.", "no_binding": "The guest's places with and without the vacancy are 1.8 Å apart, so the difference between two sites might count as binding.", "doubts": ["At the start, the guest lies over 1 Å from its place in the hop of the host's own atom."], "substitution_energy_eV": {"r²SCAN": 3.22, "PBEsol": 3.41, "RPBE": 3.02}, "barrier_of_the_host's_own_atom_eV": {"r²SCAN": 1.05, "PBEsol": 1.15, "RPBE": 0.8}, "vacancy's_formation_energy_with_no_guest_eV": {"r²SCAN": 2.95, "PBEsol": 3.41, "RPBE": 2.58}, "in_r²SCAN": {"with_no_vacancy": {"distance_from_the_site_Å": 0.1, "neighbours": {"N": {"count": 4, "shortest_Å": 2.01, "mean_Å": 2.13}, "Ti": {"count": 8, "shortest_Å": 2.84, "mean_Å": 3.05}}, "charge_e": 1.02, "volume_Å³": 10.9, "moment_μB": 0.0}, "at_the_start": {"neighbours": {"N": {"count": 3, "shortest_Å": 1.92, "mean_Å": 1.95}, "Ti": {"count": 4, "shortest_Å": 2.89, "mean_Å": 3.05}}, "charge_e": 1.08, "volume_Å³": 12.7, "moment_μB": 0.0, "atoms_near": "N -1.09 0.22 1.56; N 1.92 -0.08 -0.08; N -0.58 -0.01 -1.93; Ti 0.99 -1.36 -2.35; Ti -2.46 -0.35 -1.63; N 0.38 -2.85 -1.02; Ti 2.51 1.84 -0.32; Ti -2.41 -1.14 1.81; N 1.01 2.59 -1.73; N -1.03 3.03 0.70; Ti -0.05 -0.03 3.30; Ti 0.31 1.42 -3.04; Ti -1.65 2.05 2.22; N -1.66 -2.85 1.27; Ti 3.01 0.34 1.83"}}}, {"hop": 3, "cell": 2, "between_sites_of": "Ti", "doubts": ["Some of these results are doubtful; see the notes after them."], "barrier_eV": {"r²SCAN": 0.3, "PBEsol": 0.4, "RPBE": 0.22}, "end_over_start_eV": {"r²SCAN": 0.26, "PBEsol": 0.33, "RPBE": 0.21}, "substitution_energy_eV": {"r²SCAN": 3.24, "PBEsol": 3.5, "RPBE": 3.13}, "binding_to_the_vacancy_eV": {"r²SCAN": -0.38, "PBEsol": -0.31, "RPBE": -0.29}, "activation_over_the_host's_own_atom_eV": {"r²SCAN": -1.53, "PBEsol": -1.55, "RPBE": -1.41}, "barrier_of_the_host's_own_atom_eV": {"r²SCAN": 2.2, "PBEsol": 2.25, "RPBE": 1.92}, "vacancy's_formation_energy_with_no_guest_eV": {"r²SCAN": 2.98, "PBEsol": 3.53, "RPBE": 2.64}, "log10_of_the_hop's_rate_per_s": {"100 °C": {"r²SCAN": 8.9, "PBEsol": 7.5, "RPBE": 9.9, "spread": 2.4}, "400 °C": {"r²SCAN": 10.9, "PBEsol": 10.2, "RPBE": 11.5, "spread": 1.3}}, "in_r²SCAN": {"with_no_vacancy": {"distance_from_the_site_Å": 0.2, "neighbours": {"N": {"count": 5, "shortest_Å": 2.0, "mean_Å": 2.12}, "Ti": {"count": 6, "shortest_Å": 2.63, "mean_Å": 3.0}}, "charge_e": 1.13, "volume_Å³": 9.7, "moment_μB": 0.0}, "at_the_start": {"neighbours": {"N": {"count": 5, "shortest_Å": 2.04, "mean_Å": 2.13}, "Ti": {"count": 6, "shortest_Å": 3.05, "mean_Å": 3.15}}, "charge_e": 1.2, "volume_Å³": 9.9, "moment_μB": 0.0}, "at_the_top": {"neighbours": {"N": {"count": 3, "shortest_Å": 1.89, "mean_Å": 1.92}, "Ti": {"count": 5, "shortest_Å": 2.76, "mean_Å": 2.96}}, "charge_e": 1.16, "volume_Å³": 10.7, "moment_μB": 0.0, "cell's_moment_μB": 0.5, "atoms_near": "N 0.02 1.87 0.27; N 1.18 -1.38 -0.60; N -1.47 -0.63 -1.13; N -0.77 -2.02 1.64; N 0.74 0.24 2.62; Ti -0.58 -2.41 -1.21; N -2.37 0.52 1.52; Ti -1.82 2.18 0.72; Ti 1.32 1.98 1.76; Ti 2.91 -0.86 0.05; Ti -3.09 -0.15 -0.42; Ti 1.25 -3.04 0.74; Ti 0.86 3.15 -0.97; Ti -1.08 0.75 3.24; N 2.21 1.94 -1.96; Ti -2.56 -1.36 2.05; N 3.16 0.90 1.37"}, "moving_most_across_the_top": "the guest", "at_the_end": {"neighbours": {"N": {"count": 5, "shortest_Å": 2.0, "mean_Å": 2.14}, "Ti": {"count": 8, "shortest_Å": 2.78, "mean_Å": 3.05}}, "charge_e": 1.19, "volume_Å³": 9.5, "moment_μB": 0.0, "cell's_moment_μB": 0.5}, "jump_Å": 1.99, "neighbours_left_behind": 6, "other_atoms_that_moved_over_1_Å": [], "band": [[0.0, 0.0], [0.0, 0.12], [0.1, 0.1], [0.2, 0.1], [0.4, 0.23], [0.9, 0.31], [1.5, 0.35], [2.0, 0.31]], "moved_with_spin": false, "rise_in_the_cell's_pressure_from_start_to_top_GPa": 1.02, "estimated_change_at_a_relaxed_volume_eV": {"barrier": -0.01}}, "notes_on_the_results": {"doubts": ["The end lies under 0.05 eV below the top, on the band or in the single points, so the guest may fall straight back."]}}, {"hop": 4, "cell": 2, "between_sites_of": "Ti", "barrier_eV": {"r²SCAN": 0.11, "PBEsol": 0.13, "RPBE": 0.1}, "end_over_start_eV": {"r²SCAN": -0.19, "PBEsol": -0.11, "RPBE": -0.23}, "substitution_energy_eV": {"r²SCAN": 2.83, "PBEsol": 2.93, "RPBE": 2.73}, "binding_to_the_vacancy_eV": {"r²SCAN": 0.03, "PBEsol": -0.03, "RPBE": 0.02}, "activation_over_the_host's_own_atom_eV": {"r²SCAN": -1.08, "PBEsol": -1.05, "RPBE": -0.97}, "barrier_of_the_host's_own_atom_eV": {"r²SCAN": 1.16, "PBEsol": 1.21, "RPBE": 1.05}, "vacancy's_formation_energy_with_no_guest_eV": {"r²SCAN": 2.35, "PBEsol": 2.69, "RPBE": 1.91}, "log10_of_the_hop's_rate_per_s": {"100 °C": {"r²SCAN": 11.4, "PBEsol": 11.2, "RPBE": 11.5, "spread": 0.3}, "400 °C": {"r²SCAN": 12.3, "PBEsol": 12.2, "RPBE": 12.4, "spread": 0.2}}, "host_settled_by_eV": {"r²SCAN": 0.24}, "in_r²SCAN": {"with_no_vacancy": {"distance_from_the_site_Å": 0.1, "neighbours": {"N": {"count": 4, "shortest_Å": 1.99, "mean_Å": 2.09}, "Ti": {"count": 7, "shortest_Å": 2.77, "mean_Å": 2.97}}, "charge_e": 0.97, "volume_Å³": 11.8, "moment_μB": 0.0}, "at_the_start": {"neighbours": {"N": {"count": 4, "shortest_Å": 1.94, "mean_Å": 2.05}, "Ti": {"count": 7, "shortest_Å": 2.72, "mean_Å": 3.05}}, "charge_e": 1.06, "volume_Å³": 11.7, "moment_μB": 0.0, "cell's_moment_μB": 0.9, "atoms_near": "N -0.63 1.82 0.23; N -0.53 -1.22 -1.43; N 1.87 0.16 -0.71; N -0.39 -0.40 2.25; Ti -0.99 1.42 2.11; Ti 1.48 -1.39 -1.97; Ti 0.95 2.89 0.62; Ti -0.74 -2.25 2.03; Ti -2.69 -1.40 -0.79; Ti -0.48 -3.08 -0.78; Ti 3.09 0.50 0.75; Ti 1.89 1.45 -2.30; N -2.02 -2.85 0.41; N 2.53 -0.01 2.48"}, "at_the_top": {"neighbours": {"N": {"count": 4, "shortest_Å": 1.87, "mean_Å": 2.08}, "Ti": {"count": 5, "shortest_Å": 2.76, "mean_Å": 2.96}}, "charge_e": 1.07, "volume_Å³": 11.2, "moment_μB": 0.0, "cell's_moment_μB": 0.7}, "moving_most_across_the_top": "the guest", "at_the_end": {"neighbours": {"N": {"count": 3, "shortest_Å": 1.94, "mean_Å": 2.08}, "Ti": {"count": 7, "shortest_Å": 2.52, "mean_Å": 3.04}}, "charge_e": 0.54, "volume_Å³": 14.1, "moment_μB": 0.0}, "jump_Å": 1.93, "neighbours_left_behind": 7, "other_atoms_that_moved_over_1_Å": [], "band": [[0.0, 0.0], [0.3, 0.02], [0.5, 0.03], [0.8, 0.06], [1.2, 0.09], [1.3, 0.09], [1.6, 0.04], [1.8, -0.06], [1.9, -0.17], [1.9, -0.24]], "moved_with_spin": false, "rise_in_the_cell's_pressure_from_start_to_top_GPa": 0.12, "estimated_change_at_a_relaxed_volume_eV": {"barrier": 0.0}}}], "run_times": ["r²SCAN relaxations and elastic bands in our DFT code, for a hop into a vacancy, 4 runs (119 atoms): 20 to 43 s each on one H200.", "searches for lower electronic states, and single points in r²SCAN, PBEsol and RPBE, in our DFT code, 6 runs (119 to 120 atoms): 33 to 145 s each on one H200.", "a search for paths on the learned potential PET-MAD-S 1.6, 4 runs (119 atoms): 50 to 542 s each on 4 vCPUs (Intel Xeon).", "r²SCAN relaxations and elastic bands in our DFT code, for a hop into a vacancy, 4 runs (119 atoms): 143 to 772 s each on 16 vCPUs (Intel Xeon, Intel Xeon 6975P-C).", "searches for lower electronic states, and single points in r²SCAN, PBEsol and RPBE, in our DFT code, 9 runs (119 to 120 atoms): 655 to 7,158 s each on 16 vCPUs (AMD EPYC, AMD EPYC 9755, Intel Xeon 6975P-C).", "r²SCAN relaxations in our DFT code, of a guest on the host's site, 4 runs (120 atoms): 89 to 200 s each on 8 vCPUs (AMD EPYC, Intel Xeon).", "r²SCAN relaxation of an element's crystal in our DFT code, 2 runs (2 atoms): 9 to 12 s each on 8 vCPUs (AMD EPYC).", "PBEsol relaxation of an element's crystal in our DFT code, 2 runs (2 atoms): 6 to 8 s each on 8 vCPUs (AMD EPYC).", "RPBE relaxation of an element's crystal in our DFT code, 2 runs (2 atoms): 7 to 8 s each on 8 vCPUs (AMD EPYC)."]}